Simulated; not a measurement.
{"formula": "LaAuAl3", "space_group": "I4mm", "property": "plasma frequency and Fermi velocity", "method": {"name": "r²SCAN", "program": "The DFT code and BoltzTraP2 26.3.1", "known_error": "In our tests on 28 metals, its plasma frequencies missed the measured ones by 13% in the median and were mostly too high, most of all in the magnets Fe and FeSn, at 1.7 and 2.6 times the measured."}, "notes": ["BoltzTraP2 interpolated the bands from 180 irreducible k-points. The sums over the Fermi surface are at 300 K, without spin–orbit coupling. The plasma frequency is Drude's, unscreened. All electrons are taken to have one mean free path λ, which isn't calculated. Correlations that make electrons heavier are left out."], "values": {"plasma_frequency_eV": 4.15, "rms_fermi_velocity_1e5_m_per_s": 7.65, "resistivity_times_mean_free_path_1e-16_ohm_m2": 22.8, "lowest_plasma_frequency_eV": 3.95, "highest_plasma_frequency_eV": 4.24, "resistivity_times_mean_free_path_along_best_axis_1e-16_ohm_m2": 22.6, "resistivity_times_mean_free_path_along_worst_axis_1e-16_ohm_m2": 23.4}, "structure": {"cell": {"a": 4.368, "c": 10.927}, "sites": [["La", "2a", 0, 0, 0], ["Au", "2a", 0, 0, 0.3605], ["Al", "2a", 0, 0, 0.5902], ["Al", "4b", 0, 0.5, 0.2385]], "relaxed_in": "r²SCAN", "starting_structure": "a calculated one from the Materials Project"}, "ground_state": {"method": "r²SCAN", "program": "dft", "energy_above_hull_meV_per_atom": 0, "magnetic_order": "none"}, "notes_on_the_results": {"notes": ["The plasma frequency is 4.24 eV in the ab plane and 3.95 along c, with a root mean square of 4.15.", "The resistivity times λ is 22.6 × 10⁻¹⁶ Ω m² in the ab plane and 23.4 along c, with a harmonic mean of 22.8."]}, "run_times": {"this_property": ["r²SCAN single point with band energies, 3 runs (5 atoms, 512 k-points): from 9 s (bands at 89 k-points) to 19 s (bands at 320 k-points) on 4 vCPUs (Intel Xeon), summing to 41 s.", "BoltzTraP2, band interpolation and Boltzmann transport, 2 runs (5 atoms, 3 bands): 5 s (89 irreducible k-points) and 5 s (180 irreducible k-points) on 4 vCPUs (AMD EPYC).", "Together these used 3.4 vCPU-minutes."]}}